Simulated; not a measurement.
{"formula": "Sr2MgWO6", "space_group": "I4/m", "property": "point defect", "of": {"defect": "interstitial H"}, "method": {"name": "HSE06 supercell at one k-point, with the atoms held where r²SCAN left them after a search in PBEsol, and corrected for its size", "program": "VASP 6.6.1, with our DFT code for the band gap and the permittivities, and pydefect 0.10.1 for the correction", "known_error": "This sort of defect wasn't checked systematically, but donors' levels deeper than 0.1 eV were 0.3 eV from measured ones on average, and anion vacancies' 0.5 eV."}, "notes": ["Charges from +1 to −1 were calculated, in a supercell of 60 atoms whose images lie 9.7 Å apart. There, at one mean-value k-point, away from Γ, VASP relaxed twelve defect structures with PBEsol, and then, with r²SCAN, the best at each charge that the defect held. A relaxation stops, often at its first step in the second functional, once it is predicted to gain under 4 meV more in the first or 8 meV in the second, and that gain is counted. One that runs out of steps may have up to 50 meV left. The size correction (after Kumagai and Oba) uses a static permittivity of 19 to 22 by axis.", "Only its likeliest places were calculated, so a lower one may have been missed. Only the nearest neighbours are listed, so longer bonds may be left out.", "In such a compound of W, HSE06's gap may be too wide as well as too narrow, and the levels' depths err with it.", "The remaining notes are on the crystal's structure and ground state.", "In a wide-gap oxide of Ti, V, Nb, Ta, Mo or W, the gap in r²SCAN is typically 0 to 15% below the measured edge of absorption, by our tests."], "caution": "Some of these results are doubtful; see the notes after them.", "structure": {"cell": {"a": 5.57, "c": 7.971}, "sites": [["Sr", "4d", 0, 0.5, 0.25], ["Mg", "2a", 0, 0, 0], ["W", "2b", 0, 0, 0.5], ["O", "4e", 0, 0, 0.259], ["O", "8h", 0.2238, 0.2946, 0]], "relaxed_in": "r²SCAN", "starting_structure": "a calculated one from the Materials Project"}, "values": {"host_band_gap_eV": 4.46, "stable_charges": null, "transition_levels": [{"charges": "+1/0", "above_valence_band_eV": null, "below_conduction_band_eV": null}, {"charges": "0/-1", "above_valence_band_eV": null, "below_conduction_band_eV": null}]}, "ground_state": {"method": "r²SCAN", "program": "our DFT code", "energy_above_hull_meV_per_atom": 0, "magnetic_order": "none"}, "notes_on_the_results": {"notes": ["VASP then ran HSE06 on three of the defect's structures and on the perfect cell, with the atoms held. Those are the states that were stable in r²SCAN or might become so, and the hybrid hasn't tested any other charge. The valence-band top is the perfect cell's highest level, moved by r²SCAN's step from its k-point to the true top, and the gap of 4.5 eV is HSE06's by our DFT code. These values leave out spin–orbit coupling, which narrows the ground state's gap by 0.02 eV.", "As the Fermi level rises through the gap, the defect's charge seems to go from +1 to 0, then −1. (+1/0) isn't settled: at a charge of 0, the study in r²SCAN, with self-interaction taken out, traps its electron, and the hybrid binds it less than that study does, and by under 0.6 eV if at all, on a structure from that study. Whatever that state's energy, the charges +1 and −1 cross 4.12 eV above the valence-band top and 0.34 eV below the conduction-band bottom, so the donor level is at least that deep. (0/−1) isn't settled: at a charge of 0, the study in r²SCAN, with self-interaction taken out, traps its electron, and the hybrid binds it less than that study does, and by under 0.6 eV if at all, on a structure from that study. The charge of −1 may not be stable at all, since the state at a charge of 0 may lie lower.", "Counting from the valence-band top, the study from r²SCAN's energies, in the same gap, has (+1/0) at 3.60 eV. That study's energy at a charge of 0 isn't plain r²SCAN's, whose self-interaction tends to spread a carrier. The trapped electron's energy is taken from its orbital, as calculated in the same structure without that carrier.", "At a charge of +1, it has 1 O at 0.98 Å. At a charge of −1, it has 1 W at 1.71 Å, 2 O at 1.97 to 2.07 Å and 2 Sr at 2.31 Å.", "With self-interaction taken out, the study in r²SCAN traps an electron 0.86 eV from the conduction-band bottom, at a charge of 0. Methods can differ by half an eV or more on such a carrier, even on one structure.", "These further numbers aren't settled. A state at a charge of 0 isn't counted, since a carrier is bound less than in r²SCAN with its self-interaction taken out. If it is counted, then by HSE06's own states, at +1, 0 and −1, (+1/0) lies 0.52 eV below the conduction-band bottom, and (0/−1) lies 0.15 eV below the conduction-band bottom.", "No starting structure put a second electron into the first one's distortion, so a state with two may lie lower than any here, which would deepen its level or add one."]}, "run_times": {"this_property": ["Our DFT code, HSE06 single point with band energies (10 atoms, 4×4×4 k-mesh, bands at 5 k-points): 20 s on 16 vCPUs (AMD EPYC).", "Our DFT code, r²SCAN single point with band energies (10 atoms, 6×6×6 k-mesh, bands at 4 k-points): 6 s on 4 vCPUs (AMD EPYC).", "Our DFT code, r²SCAN DFPT Γ-point phonons, permittivity and Born charges with their ground state (10 atoms, 4×4×4 k-mesh, further k-points of its own for the field's response): 9 s on 16 vCPUs (AMD EPYC).", "pydefect, finite-size charge corrections, 20 runs: 2 to 4 s each on 4 vCPUs, summing to 50 s.", "Its runs, timed or not, include those on the perfect crystal, and the semilocal search for the defect's structures."]}}